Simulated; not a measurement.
{"formula": "ZnBeTe2", "space_group": "Pmn2_1", "property": "point defect", "of": {"defect": "interstitial Be"}, "method": {"name": "r²SCAN+rVV10 supercell at one k-point, searched from several starting structures in PBEsol, corrected for its size, and set against HSE06's band edges", "program": "VASP 6.6.1, with our DFT code for the band edges and the permittivity, and pydefect 0.10.1 for the correction"}, "notes": ["Charges from +2 to −2 were calculated, in a supercell of 48 atoms whose images lie 10.2 Å apart. There, at one mean-value k-point, away from Γ, VASP relaxed eleven defect structures with PBEsol, and then, with r²SCAN+rVV10, the best at each charge that the defect held. A relaxation stops, often at its first step in the second functional, once it is predicted to gain under 4 meV more in the first or 8 meV in the second, and that gain is counted. One that runs out of steps may have up to 50 meV left. The size correction (after Kumagai and Oba) uses a static permittivity of 9.2 to 9.4 by axis.", "The remaining notes are on the crystal's structure and ground state.", "The gap in r²SCAN+rVV10 is typically 20 to 30% too narrow, by our tests.", "With spin–orbit coupling a gap in r²SCAN+rVV10 is usually too narrow, so it needn't be nearer the real one than the gap without."], "caution": "Some of these results are doubtful; see the notes after them.", "values": {"host_band_gap_eV": 2.63, "stable_charges": [2, 1, 0, -1, -2], "transition_levels": [{"charges": "+2/+1", "above_valence_band_eV": 1.3, "below_conduction_band_eV": 1.33}, {"charges": "+1/0", "above_valence_band_eV": 1.41, "below_conduction_band_eV": 1.21}, {"charges": "0/-1", "above_valence_band_eV": 2.08, "below_conduction_band_eV": 0.55}, {"charges": "-1/-2", "above_valence_band_eV": 2.56, "below_conduction_band_eV": 0.06}], "formation_energy_with_fermi_level_at_valence_band_top_eV": {"+2": 0.86, "+1": 2.16, "0": 3.57, "-1": 5.65, "-2": 8.21}, "formation_energy_with_fermi_level_in_mid_gap_eV": 3.47, "growth_for_these_energies": {"favours_the_defect": "most", "chemical_potentials_from_elements_at_0_K_eV": {"Be": 0.0}, "in_equilibrium_with": ["the phases into which the crystal would decompose, in its place", "elemental Be"]}, "opposite_growth": {"chemical_potentials_from_elements_at_0_K_eV": {"Be": -0.92}, "in_equilibrium_with": ["the phases into which the crystal would decompose, in its place", "elemental Te", "solid BeTe from the Materials Project"], "adds_to_formation_energy_eV": 0.92}, "unpaired_electrons": {"+2": 0, "+1": 1, "0": 0, "-1": 1, "-2": 0}, "capture_of_a_carrier": {"charge_before": 2, "captures": "electron", "zero_phonon_line_eV": 1.33, "relaxation_energy_eV": 0.3, "mean_phonon_energy_meV": null, "huang_rhys_factor": null, "classical_barrier_to_nonradiative_capture_eV": null, "emission_peak_if_radiative_eV": 1.03, "emission_width_at_300_K_eV": 0.29}}, "structure": {"cell": {"a": 4.134, "b": 8.298, "c": 5.859}, "sites": [["Zn", "2a", 0, 0.1342, 0], ["Be", "2a", 0, 0.6169, 0.0014], ["Te", "2a", 0, 0.3887, 0.2672], ["Te", "2a", 0, 0.8625, 0.229]], "relaxed_in": "r²SCAN+rVV10", "starting_structure": "a calculated one from the Alexandria database"}, "ground_state": {"method": "r²SCAN+rVV10", "program": "our DFT code", "energy_above_hull_meV_per_atom": 13, "magnetic_order": "none"}, "notes_on_the_results": {"notes": ["Aligned by the mean electrostatic potential, HSE06's valence-band top lies 0.27 eV below r²SCAN+rVV10's, and its conduction-band bottom 0.17 eV above r²SCAN+rVV10's, whose gap is 2.19 eV with the supercell's settings. These values leave out spin–orbit coupling, which narrows the ground state's gap by 0.25 eV. Unless it is said below, a deep level stays put while those edges move, so its depth changes by that edge's shift.", "At a charge of +2, it has 4 Te at 2.50 to 2.61 Å and 3 Zn at 2.96 to 3.01 Å. At a charge of +1, with one unpaired electron and 49% of the atoms' spin on one Be, it has 3 Zn at 2.32 to 2.66 Å and 3 Te at 2.60 to 2.65 Å. At a charge of 0, it has 3 Zn at 2.21 to 2.29 Å and 3 Te at 2.49 to 2.61 Å, and 2 Zn atoms have moved 0.7 to 0.8 Å towards it. At a charge of −1, with one unpaired electron and 48% of the atoms' spin on two Be, it has 1 Be at 2.12 Å, 2 Zn at 2.18 to 2.29 Å and 2 Te at 2.33 to 2.43 Å, and one Zn atom has moved 1.5 Å towards it. At a charge of −2, it has 1 Be at 2.05 Å, 2 Zn at 2.16 to 2.19 Å and 2 Te at 2.33 to 2.45 Å, and one Zn atom has moved 1.6 Å towards it.", "These energies put the crystal 13 meV per atom above its competing phases of other formulas, which is within the functional's error, so it is taken as level with them, which narrows the chemical potentials' range or fixes them.", "At a charge of +2 the defect can capture an electron from the conduction-band bottom, which frees 1.33 eV. The atoms then rearrange, by 9.1 amu^½ Å in mass-weighted distance, and give 0.30 eV to phonons, so the emission peaks at 1.03 eV. An atom moves by 1.5 Å or more, so that distance is too long if a like site lies nearer. By the forces that set off that motion, the phonons' mean energy is 11 meV, and so the Huang–Rhys factor is 28. That makes the band 0.13 eV wide at half its height in the cold, and 0.29 eV at 300 K. The two states' parabolas cross 0.90 eV up, which is the classical barrier to capture without light. Any error in HSE06's gap passes into these energies. One pair of parabolas doesn't describe so long a move, so the phonons' energy, the Huang–Rhys factor and the barrier can't be trusted. In our tests in GaN, this method's emission peaks were 0.15 to 0.9 eV too low.", "That near the conduction-band bottom, and at so high a charge, (−1/−2) may not lie in the gap at all, given the error of the correction for the cell's size. At a charge of −1 or −2 the defect has more electrons than its kind usually holds. The extra electrons may be trapped on the host's atoms beside it, and no run shows whether they would be lower if trapped far away.", "The level (−1/−2) lies inside r²SCAN's own conduction band, and would leave the gap if it moved with that edge to HSE06's. The charge +1 is stable by only 0.06 eV, which is within this method's error, so it may not be stable at all. Each charge's spin was chosen at a k-point that splits degenerate levels, and in PBEsol unless another came close there, so a higher one may be the true one. Only its likeliest places were calculated, so a lower one may have been missed. Only the nearest neighbours are listed, so longer bonds may be left out. HSE06 often makes so wide a gap too narrow, by a few tenths of an eV or, in the widest, by over 2 eV, so levels may lie further from one edge or both than is given, and one just inside the true gap may be missed. The edges' error also passes into the formation energies of charged states, and of those with a shallow or localised carrier."], "on_the_method": {"known_error": "This sort of defect wasn't checked systematically, but donors' levels deeper than 0.1 eV were 0.4 eV from measured ones on average, and anion vacancies' 0.6 eV; formation energies were 0.5 eV off for Schottky and Frenkel pairs, nearly all in halides, and a like calculation of neutral oxygen vacancies was 0.8 eV off."}}, "run_times": {"this_property": ["Our DFT code, r²SCAN single point, 2 runs (8 atoms): 7 s (48 k-points) and 15 s (210 k-points) on 4 vCPUs (AMD EPYC).", "Our DFT code, r²SCAN single point with band energies, 2 runs (8 atoms, 48 k-points): 13 s (bands at 18 k-points) and 26 s (bands at 87 k-points) on 4 vCPUs (AMD EPYC).", "Our DFT code, HSE06 single point with band energies (8 atoms, 64 k-points, bands at 1 k-point): 46 s on 16 vCPUs (Intel Xeon).", "Our DFT code, r²SCAN single point with band energies (8 atoms, 108 k-points, bands at 4 k-points): 11 s on 4 vCPUs (Intel Xeon).", "Our DFT code, r²SCAN DFPT Γ-point phonons, permittivity and Born charges with their ground state (8 atoms, 80 k-points, 350-point k-mesh for the density and further k-points of its own for the field's response): 74 s on 16 vCPUs (Intel Xeon).", "pydefect, finite-size charge corrections, 15 runs: 1 to 3 s each on 4 vCPUs (AMD EPYC), summing to 36 s.", "Its runs, timed or not, include those on the perfect crystal, and any on an element, but not those behind its hull of competing phases."]}}